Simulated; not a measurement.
{"formula": "VSiO(PO4)2", "space_group": "P4/ncc", "property": "infrared spectrum", "method": {"name": "r²SCAN+U (U = 1 eV on V), from the harmonic vibrations at Γ and the Born charges, with those charges from Berry phases, and with the electronic permittivity in HSE06", "program": "dft", "known_error": "In our tests of r²SCAN on 200 measured infrared and Raman lines of 41 crystals, half of the frequencies were within 1.6% and nine in ten within 7%, soft ones worst, but no intensity was compared with a measurement; none of those tests was on a magnet."}, "notes": ["In our tests HSE06's electronic permittivity was 5% below the measured one in MnO, and 7 to 25% below PBEsol+U's in four oxides.", "By symmetry, the optical modes are 9A1g + 9B1g + 8B2g + 21Eg, seen in Raman spectra alone; 10A2u + 20Eu, seen in infrared spectra alone; and 10A1u + 10A2g + 8B1u + 7B2u, seen in neither.", "Only a few kinds of bond are examined in naming a mode's motion, so it may also stretch others.", "The lines are at their harmonic, transverse frequencies. Stability away from Γ wasn't calculated. Intensities are areas, averaged over directions and for a mole of the formula as it's written. A relative one has the largest as 100, and is null where symmetry forbids the line. Brackets give the direction of the field that is absorbed. Only the main shares of the kinetic energy are given.", "The remaining notes are on the crystal's structure and ground state.", "r²SCAN+U can choose the wrong magnetic order, or give one to a crystal that really has none.", "A U can give moments to a compound with one d electron that really has none, as it does the metal SrVO₃, and VO₂, whose ions really pair."], "caution": "Some of these results are doubtful; see the notes after them.", "values": {"infrared_active_lines": 30, "strongest_line_cm-1": 1199, "its_intensity_km_per_mol": 2844, "total_intensity_km_per_mol": 11670, "highest_polar_longitudinal_frequency_cm-1": 1335, "lines": [{"frequency_cm-1": 63, "symmetry": "Eg", "relative_intensity": null, "raman_active": true, "kinetic_energy": "O 80%"}, {"frequency_cm-1": 93, "symmetry": "Eg", "relative_intensity": null, "raman_active": true, "kinetic_energy": "O 58%, P 17%"}, {"frequency_cm-1": 103, "symmetry": "A1g", "relative_intensity": null, "raman_active": true, "kinetic_energy": "O 76%, V 17%"}, {"frequency_cm-1": 103, "symmetry": "B1g", "relative_intensity": null, "raman_active": true, "kinetic_energy": "O 56%, P 30%"}, {"frequency_cm-1": 103, "symmetry": "Eu (⊥ c)", "relative_intensity": 0, "raman_active": false, "kinetic_energy": "O 83%, P 16%"}, {"frequency_cm-1": 113, "symmetry": "Eg", "relative_intensity": null, "raman_active": true, "kinetic_energy": "O 79%"}, {"frequency_cm-1": 113, "symmetry": "A2g", "relative_intensity": null, "raman_active": false, "kinetic_energy": "O 54%, V 42%"}, {"frequency_cm-1": 129, "symmetry": "Eu (⊥ c)", "relative_intensity": 0, "raman_active": false, "kinetic_energy": "O 85%"}, {"frequency_cm-1": 132, "symmetry": "B1u", "relative_intensity": null, "raman_active": false, "kinetic_energy": "O 80%, P 20%"}, {"frequency_cm-1": 133, "symmetry": "A2g", "relative_intensity": null, "raman_active": false, "kinetic_energy": "O 64%, P 20%, V 16%"}, {"frequency_cm-1": 152, "symmetry": "Eu (⊥ c)", "relative_intensity": 0, "raman_active": false, "kinetic_energy": "O 68%, V 16%"}, {"frequency_cm-1": 152, "symmetry": "Eg", "relative_intensity": null, "raman_active": true, "kinetic_energy": "O 54%, V 25%, P 17%"}, {"frequency_cm-1": 159, "symmetry": "A2u (∥ c)", "relative_intensity": 0, "raman_active": false, "kinetic_energy": "O 60%, V 31%"}, {"frequency_cm-1": 173, "symmetry": "A1u", "relative_intensity": null, "raman_active": false, "kinetic_energy": "O 64%, V 19%, P 15%"}, {"frequency_cm-1": 178, "symmetry": "B2u", "relative_intensity": null, "raman_active": false, "kinetic_energy": "O 90%"}, {"frequency_cm-1": 194, "symmetry": "Eu (⊥ c)", "relative_intensity": 0, "raman_active": false, "kinetic_energy": "O 81%"}, {"frequency_cm-1": 194, "symmetry": "A1g", "relative_intensity": null, "raman_active": true, "kinetic_energy": "V 54%, O 38%"}, {"frequency_cm-1": 200, "symmetry": "A1u", "relative_intensity": null, "raman_active": false, "kinetic_energy": "V 44%, O 37%"}, {"frequency_cm-1": 209, "symmetry": "Eg", "relative_intensity": null, "raman_active": true, "kinetic_energy": "O 72%, V 24%"}, {"frequency_cm-1": 214, "symmetry": "B1g", "relative_intensity": null, "raman_active": true, "kinetic_energy": "O 92%"}, {"frequency_cm-1": 217, "symmetry": "B2g", "relative_intensity": null, "raman_active": true, "kinetic_energy": "O 95%"}, {"frequency_cm-1": 225, "symmetry": "Eg", "relative_intensity": null, "raman_active": true, "kinetic_energy": "O 85%"}, {"frequency_cm-1": 226, "symmetry": "A2u (∥ c)", "relative_intensity": 0, "raman_active": false, "kinetic_energy": "O 66%, V 18%, P 17%"}, {"frequency_cm-1": 232, "symmetry": "Eu (⊥ c)", "relative_intensity": 0, "raman_active": false, "kinetic_energy": "O 57%, V 19%, P 15%"}, {"frequency_cm-1": 234, "symmetry": "A1u", "relative_intensity": null, "raman_active": false, "kinetic_energy": "O 79%"}, {"frequency_cm-1": 248, "symmetry": "B2g", "relative_intensity": null, "raman_active": true, "kinetic_energy": "O 51%, P 35%"}, {"frequency_cm-1": 259, "symmetry": "Eg", "relative_intensity": null, "raman_active": true, "kinetic_energy": "O 79%"}, {"frequency_cm-1": 263, "symmetry": "B1u", "relative_intensity": null, "raman_active": false, "kinetic_energy": "O 86%"}, {"frequency_cm-1": 267, "symmetry": "A2g", "relative_intensity": null, "raman_active": false, "kinetic_energy": "O 84%, P 16%"}, {"frequency_cm-1": 271, "symmetry": "Eu (⊥ c)", "relative_intensity": 0, "raman_active": false, "kinetic_energy": "O 78%, V 15%"}, {"frequency_cm-1": 287, "symmetry": "Eg", "relative_intensity": null, "raman_active": true, "kinetic_energy": "O 86%"}, {"frequency_cm-1": 290, "symmetry": "Eu (⊥ c)", "relative_intensity": 2, "raman_active": false, "kinetic_energy": "O 84%"}, {"frequency_cm-1": 311, "symmetry": "B1u", "relative_intensity": null, "raman_active": false, "kinetic_energy": "O 77%, P 23%"}, {"frequency_cm-1": 313, "symmetry": "B2u", "relative_intensity": null, "raman_active": false, "kinetic_energy": "O 84%, P 16%"}, {"frequency_cm-1": 315, "symmetry": "A2g", "relative_intensity": null, "raman_active": false, "kinetic_energy": "O 94%"}, {"frequency_cm-1": 319, "symmetry": "B1g", "relative_intensity": null, "raman_active": true, "kinetic_energy": "O 71%, P 28%"}, {"frequency_cm-1": 319, "symmetry": "A1g", "relative_intensity": null, "raman_active": true, "kinetic_energy": "O 86%"}, {"frequency_cm-1": 320, "symmetry": "Eu (⊥ c)", "relative_intensity": 0, "raman_active": false, "kinetic_energy": "O 59%, V 34%"}, {"frequency_cm-1": 322, "symmetry": "B1g", "relative_intensity": null, "raman_active": true, "kinetic_energy": "O 98%"}, {"frequency_cm-1": 332, "symmetry": "A2u (∥ c)", "relative_intensity": 0, "raman_active": false, "kinetic_energy": "O 94%"}, {"frequency_cm-1": 337, "symmetry": "B1u", "relative_intensity": null, "raman_active": false, "kinetic_energy": "O 100%"}, {"frequency_cm-1": 339, "symmetry": "Eg", "relative_intensity": null, "raman_active": true, "kinetic_energy": "O 51%, V 43%"}, {"frequency_cm-1": 359, "symmetry": "A2u (∥ c)", "relative_intensity": 1, "raman_active": false, "kinetic_energy": "O 70%, P 21%"}, {"frequency_cm-1": 365, "symmetry": "A2g", "relative_intensity": null, "raman_active": false, "kinetic_energy": "O 72%, V 15%"}, {"frequency_cm-1": 385, "symmetry": "Eg", "relative_intensity": null, "raman_active": true, "kinetic_energy": "O 88%"}, {"frequency_cm-1": 386, "symmetry": "Eu (⊥ c)", "relative_intensity": 4, "raman_active": false, "kinetic_energy": "O 76%"}, {"frequency_cm-1": 387, "symmetry": "B2g", "relative_intensity": null, "raman_active": true, "kinetic_energy": "O 92%"}, {"frequency_cm-1": 388, "symmetry": "A1u", "relative_intensity": null, "raman_active": false, "kinetic_energy": "O 89%"}, {"frequency_cm-1": 389, "symmetry": "Eg", "relative_intensity": null, "raman_active": true, "kinetic_energy": "O 71%, V 16%"}, {"frequency_cm-1": 392, "symmetry": "Eu (⊥ c)", "relative_intensity": 0, "raman_active": false, "kinetic_energy": "O 85%"}, {"frequency_cm-1": 404, "symmetry": "B2u", "relative_intensity": null, "raman_active": false, "kinetic_energy": "O 97%"}, {"frequency_cm-1": 407, "symmetry": "Eu (⊥ c)", "relative_intensity": 39, "raman_active": false, "kinetic_energy": "O 60%, V 36%"}, {"frequency_cm-1": 407, "symmetry": "A1g", "relative_intensity": null, "raman_active": true, "kinetic_energy": "O 98%"}, {"frequency_cm-1": 410, "symmetry": "Eg", "relative_intensity": null, "raman_active": true, "kinetic_energy": "O 64%, V 31%"}, {"frequency_cm-1": 443, "symmetry": "A2u (∥ c)", "relative_intensity": 26, "raman_active": false, "kinetic_energy": "O 60%, Si 30%"}, {"frequency_cm-1": 445, "symmetry": "Eg", "relative_intensity": null, "raman_active": true, "kinetic_energy": "O 59%, Si 23%, P 18%"}, {"frequency_cm-1": 447, "symmetry": "Eu (⊥ c)", "relative_intensity": 0, "raman_active": false, "kinetic_energy": "O 58%, Si 21%, P 18%"}, {"frequency_cm-1": 453, "symmetry": "B1g", "relative_intensity": null, "raman_active": true, "kinetic_energy": "O 59%, Si 31%"}, {"frequency_cm-1": 475, "symmetry": "B2g", "relative_intensity": null, "raman_active": true, "kinetic_energy": "O 82%, Si 16%"}, {"frequency_cm-1": 490, "symmetry": "A1u", "relative_intensity": null, "raman_active": false, "kinetic_energy": "O 81%"}, {"frequency_cm-1": 511, "symmetry": "A1g", "relative_intensity": null, "raman_active": true, "kinetic_energy": "O 100%"}, {"frequency_cm-1": 511, "symmetry": "B2u", "relative_intensity": null, "raman_active": false, "kinetic_energy": "O 100%"}, {"frequency_cm-1": 515, "symmetry": "B1u", "relative_intensity": null, "raman_active": false, "kinetic_energy": "O 67%, P 33%"}, {"frequency_cm-1": 527, "symmetry": "A2g", "relative_intensity": null, "raman_active": false, "kinetic_energy": "O 66%, P 33%"}, {"frequency_cm-1": 533, "symmetry": "Eg", "relative_intensity": null, "raman_active": true, "kinetic_energy": "O 60%, P 24%"}, {"frequency_cm-1": 534, "symmetry": "A2u (∥ c)", "relative_intensity": 0, "raman_active": false, "kinetic_energy": "O 66%, P 30%"}, {"frequency_cm-1": 536, "symmetry": "A1u", "relative_intensity": null, "raman_active": false, "kinetic_energy": "O 89%"}, {"frequency_cm-1": 537, "symmetry": "Eu (⊥ c)", "relative_intensity": 9, "raman_active": false, "kinetic_energy": "O 59%, P 22%"}, {"frequency_cm-1": 538, "symmetry": "B1g", "relative_intensity": null, "raman_active": true, "kinetic_energy": "O 69%, P 29%"}, {"frequency_cm-1": 541, "symmetry": "B2g", "relative_intensity": null, "raman_active": true, "kinetic_energy": "O 91%"}, {"frequency_cm-1": 559, "symmetry": "Eu (⊥ c)", "relative_intensity": 13, "raman_active": false, "kinetic_energy": "O 64%, P 19%"}, {"frequency_cm-1": 605, "symmetry": "Eg", "relative_intensity": null, "raman_active": true, "kinetic_energy": "O 64%, P 16%"}, {"frequency_cm-1": 611, "symmetry": "A1g", "relative_intensity": null, "raman_active": true, "kinetic_energy": "O 53%, P 46%"}, {"frequency_cm-1": 638, "symmetry": "B2u", "relative_intensity": null, "raman_active": false, "kinetic_energy": "O 62%, P 38%"}, {"frequency_cm-1": 650, "symmetry": "B1u", "relative_intensity": null, "raman_active": false, "kinetic_energy": "P 51%, O 49%"}, {"frequency_cm-1": 671, "symmetry": "A2g", "relative_intensity": null, "raman_active": false, "kinetic_energy": "O 51%, P 49%"}, {"frequency_cm-1": 735, "symmetry": "Eg", "relative_intensity": null, "raman_active": true, "kinetic_energy": "Si 37%, O 34%, P 28%"}, {"frequency_cm-1": 739, "symmetry": "A1u", "relative_intensity": null, "raman_active": false, "kinetic_energy": "Si 38%, O 31%, P 31%"}, {"frequency_cm-1": 750, "symmetry": "Eu (⊥ c)", "relative_intensity": 0, "raman_active": false, "kinetic_energy": "Si 36%, O 34%, P 27%"}, {"frequency_cm-1": 761, "symmetry": "B2g", "relative_intensity": null, "raman_active": true, "kinetic_energy": "Si 36%, O 35%, P 29%"}, {"frequency_cm-1": 779, "symmetry": "B1g", "relative_intensity": null, "raman_active": true, "kinetic_energy": "P 51%, Si 32%, O 18%"}, {"frequency_cm-1": 782, "symmetry": "A2u (∥ c)", "relative_intensity": 10, "raman_active": false, "kinetic_energy": "P 49%, Si 31%, O 20%"}, {"frequency_cm-1": 806, "symmetry": "Eu (⊥ c)", "relative_intensity": 7, "raman_active": false, "kinetic_energy": "P 41%, Si 33%, O 26%"}, {"frequency_cm-1": 816, "symmetry": "Eg", "relative_intensity": null, "raman_active": true, "kinetic_energy": "P 43%, Si 32%, O 24%"}, {"frequency_cm-1": 955, "symmetry": "A1g", "relative_intensity": null, "raman_active": true, "kinetic_energy": "O 78%, V 22%", "motion": "stretches V–O"}, {"frequency_cm-1": 956, "symmetry": "A2u (∥ c)", "relative_intensity": 23, "raman_active": false, "kinetic_energy": "O 77%, V 22%", "motion": "stretches V–O"}, {"frequency_cm-1": 1024, "symmetry": "A2u (∥ c)", "relative_intensity": 66, "raman_active": false, "kinetic_energy": "O 79%, Si 16%", "motion": "stretches P–O"}, {"frequency_cm-1": 1024, "symmetry": "B1g", "relative_intensity": null, "raman_active": true, "kinetic_energy": "O 79%, Si 16%", "motion": "stretches P–O"}, {"frequency_cm-1": 1031, "symmetry": "A1u", "relative_intensity": null, "raman_active": false, "kinetic_energy": "O 74%, V 22%", "motion": "stretches V–O"}, {"frequency_cm-1": 1033, "symmetry": "A2g", "relative_intensity": null, "raman_active": false, "kinetic_energy": "O 73%, V 25%", "motion": "stretches V–O"}, {"frequency_cm-1": 1033, "symmetry": "Eu (⊥ c)", "relative_intensity": 0, "raman_active": false, "kinetic_energy": "O 80%", "motion": "stretches P–O"}, {"frequency_cm-1": 1033, "symmetry": "Eg", "relative_intensity": null, "raman_active": true, "kinetic_energy": "O 80%", "motion": "stretches P–O"}, {"frequency_cm-1": 1085, "symmetry": "B2g", "relative_intensity": null, "raman_active": true, "kinetic_energy": "O 73%, P 19%", "motion": "stretches P–O"}, {"frequency_cm-1": 1094, "symmetry": "Eu (⊥ c)", "relative_intensity": 98, "raman_active": false, "kinetic_energy": "O 73%, P 21%", "motion": "stretches P–O"}, {"frequency_cm-1": 1098, "symmetry": "Eg", "relative_intensity": null, "raman_active": true, "kinetic_energy": "O 71%, P 24%", "motion": "stretches P–O"}, {"frequency_cm-1": 1117, "symmetry": "B2u", "relative_intensity": null, "raman_active": false, "kinetic_energy": "O 100%", "motion": "stretches P–O"}, {"frequency_cm-1": 1120, "symmetry": "A1g", "relative_intensity": null, "raman_active": true, "kinetic_energy": "O 100%", "motion": "stretches P–O"}, {"frequency_cm-1": 1137, "symmetry": "A1u", "relative_intensity": null, "raman_active": false, "kinetic_energy": "O 75%", "motion": "stretches P–O"}, {"frequency_cm-1": 1154, "symmetry": "B1u", "relative_intensity": null, "raman_active": false, "kinetic_energy": "O 83%, P 17%", "motion": "stretches P–O"}, {"frequency_cm-1": 1158, "symmetry": "Eu (⊥ c)", "relative_intensity": 2, "raman_active": false, "kinetic_energy": "O 83%", "motion": "stretches P–O"}, {"frequency_cm-1": 1164, "symmetry": "A2g", "relative_intensity": null, "raman_active": false, "kinetic_energy": "O 81%, P 19%", "motion": "stretches P–O"}, {"frequency_cm-1": 1165, "symmetry": "B2g", "relative_intensity": null, "raman_active": true, "kinetic_energy": "O 81%", "motion": "stretches P–O"}, {"frequency_cm-1": 1168, "symmetry": "Eg", "relative_intensity": null, "raman_active": true, "kinetic_energy": "O 84%", "motion": "stretches P–O"}, {"frequency_cm-1": 1177, "symmetry": "A1u", "relative_intensity": null, "raman_active": false, "kinetic_energy": "O 81%", "motion": "stretches P–O"}, {"frequency_cm-1": 1191, "symmetry": "B1g", "relative_intensity": null, "raman_active": true, "kinetic_energy": "O 59%, P 41%", "motion": "stretches P–O"}, {"frequency_cm-1": 1193, "symmetry": "B1u", "relative_intensity": null, "raman_active": false, "kinetic_energy": "O 59%, P 41%", "motion": "stretches P–O"}, {"frequency_cm-1": 1195, "symmetry": "Eg", "relative_intensity": null, "raman_active": true, "kinetic_energy": "O 56%, P 43%", "motion": "stretches P–O"}, {"frequency_cm-1": 1199, "symmetry": "Eu (⊥ c)", "relative_intensity": 100, "raman_active": false, "kinetic_energy": "O 57%, P 42%", "motion": "stretches P–O"}, {"frequency_cm-1": 1209, "symmetry": "A1g", "relative_intensity": null, "raman_active": true, "kinetic_energy": "O 72%, P 28%", "motion": "stretches P–O"}, {"frequency_cm-1": 1219, "symmetry": "B2u", "relative_intensity": null, "raman_active": false, "kinetic_energy": "O 68%, P 32%", "motion": "stretches P–O"}, {"frequency_cm-1": 1276, "symmetry": "A2g", "relative_intensity": null, "raman_active": false, "kinetic_energy": "O 60%, P 40%", "motion": "stretches P–O"}, {"frequency_cm-1": 1321, "symmetry": "A2u (∥ c)", "relative_intensity": 6, "raman_active": false, "kinetic_energy": "O 59%, P 41%", "motion": "stretches P–O"}]}, "structure": {"origin_choice": 2, "cell": {"a": 8.739, "c": 8.151}, "sites": [["V", "4c", 0.25, 0.25, 0.1445], ["Si", "4b", 0.75, 0.25, 0], ["P", "8f", 0.0706, 0.9294, 0.25], ["O", "4c", 0.25, 0.25, 0.4489], ["O", "16g", 0.0886, 0.0963, 0.6902], ["O", "16g", 0.1094, 0.6905, 0.6115]], "relaxed_in": "r²SCAN+U (U = 1 eV on V)", "starting_structure": "a measured one from the Crystallography Open Database"}, "ground_state": {"method": "r²SCAN+U", "program": "dft", "energy_above_hull_meV_per_atom": 6, "magnetic_order": "antiferromagnetic", "kind_of_order_is_decided_in_this_method": false}, "notes_on_the_results": {"notes": ["The second strongest line, at 1094 cm⁻¹, is 98% as strong as the strongest, so a small error could make them change places.", "The Born charges, as means over directions and each element's atoms, are 3.91 for V, 3.49 for Si, 4.00 for P and −1.71 for O. A line's dipole needn't follow from the mean Born charges, since their principal values run from −3.21 to −0.74 for O.", "The remaining notes are on the crystal's structure and ground state.", "The magnetic order is undecided, since the lowest states are too close to rank with confidence.", "The gap depends on the order: in r²SCAN+U and on the same k-points, another state, with a net moment of 1.0 μB per formula unit, has a gap that is 0.11 eV narrower."]}, "run_times": {"this_property": ["r²SCAN+U finite-difference Γ-point phonons with their ground state (52 atoms, 36 k-points, spin-polarised): 64 min on 16 vCPUs (AMD EPYC).", "r²SCAN+U single point with Berry-phase polarisation, 24 runs (52 atoms, 4×4×4 k-mesh, spin-polarised): 3.9 to 8.1 min each on 16 vCPUs (AMD EPYC), summing to 2.5 h.", "HSE06 single point (52 atoms, 8 k-points, spin-polarised): 8.8 min on 16 vCPUs (AMD EPYC).", "HSE06 DFPT permittivity and Born charges with their ground state (52 atoms, 8 k-points, spin-polarised): 25 min on 32 vCPUs (AMD EPYC).", "Together these used 74 vCPU-hours."]}}